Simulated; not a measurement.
{"formula": "RbNa3SnO4", "space_group": "I4_1/a", "property": "orbital make-up of the electronic states", "method": {"name": "r²SCAN, with Löwdin's projections of the states", "program": "our DFT code", "known_error": "In our tests on 61 crystals, our DFT code and VASP agreed within 0.05 eV on a centre and 1 point on a share nine times in ten, but another choice of orbitals often changes a share by 10 to 60% of itself, and typically moves a centre by 0.1 eV, or by 0.3 for an early metal's d and 0.7 for a metal's p."}, "notes": ["Our DFT code projects the states on free atoms' orbitals, made orthogonal by Löwdin's method, and our own script averages over energy, so counts and shares are approximate.", "A shell's centre is the mean energy of the middle 80% of its filled states, over all its element's atoms, and its marks are the means around their 10% and 90% points. Its count includes its share of the bonds, so a formally empty shell has one too.", "What a shell has below the lowest energy that is counted, as in the 2s bands of N, O and F, is left out, so its count can be short.", "Energies are from the valence-band top, and states are counted down to −12 eV, or −17 for Rb 4p and Sn 5s. A shell may have gaps between its marks, so its centre is a mean and needn't be a level. Weight in a distant band can pull a mark far out, and the centre too.", "The shares of the highest filled and the lowest empty state are means over any states that are degenerate with them. Those within 0.3 eV can differ, since a flatter band nearby can outweigh that state.", "These states are calculated without spin–orbit coupling, which would split Rb 4p and Sn 5p.", "The remaining notes are on the crystal's structure and ground state.", "The gap in r²SCAN is typically 20 to 30% too narrow, by our tests."], "caution": "Some of these results are doubtful; see the notes after them.", "structure": {"origin_choice": 2, "cell": {"a": 12.742, "c": 15.06}, "sites": [["Rb", "16f", 0.229, 0.0128, 0.4148], ["Na", "16f", 0.0034, 0.1132, 0.3199], ["Na", "16f", 0.0215, 0.0913, 0.0573], ["Na", "16f", 0.0307, 0.0895, 0.5643], ["Sn", "16f", 0.0371, 0.0743, 0.8047], ["O", "16f", 0.0396, 0.4006, 0.916], ["O", "16f", 0.0541, 0.4247, 0.6993], ["O", "16f", 0.0806, 0.4261, 0.1854], ["O", "16f", 0.0889, 0.4143, 0.451]], "relaxed_in": "r²SCAN", "starting_structure": "a measured one from the Crystallography Open Database"}, "values": {"filled_shells": {"Rb 4p": {"electrons_per_atom": 6.0, "centre_eV": -9.4, "lower_mark_eV": -9.6, "upper_mark_eV": -9.2}, "Sn 5s": {"electrons_per_atom": 0.9, "centre_eV": -7.26, "lower_mark_eV": -16.9, "upper_mark_eV": -4.7}, "Sn 5p": {"electrons_per_atom": 1.0, "centre_eV": -2.07, "lower_mark_eV": -2.3, "upper_mark_eV": -1.7}, "O 2p": {"electrons_per_atom": 5.2, "centre_eV": -0.79, "lower_mark_eV": -2.7, "upper_mark_eV": -0.1}}, "shares_within_0.3_eV_of_the_valence_band_top_percent": {"O 2p": 97, "the rest": 3}, "shares_within_0.3_eV_of_the_conduction_band_bottom_percent": {"O 2p": 15, "Sn 5s": 8, "Sn 5p": 1, "the rest": 76}, "shares_of_the_highest_filled_state_percent": {"O 2p": 98, "the rest": 2}, "shares_of_the_lowest_empty_state_percent": {"O 2p": 11, "Sn 5s": 8, "Sn 5p": 1, "the rest": 80}}, "ground_state": {"method": "r²SCAN", "program": "our DFT code", "energy_above_hull_meV_per_atom": 8, "magnetic_order": "none"}, "notes_on_the_results": {"notes": ["The highest energy at which Rb 4p holds most of the states is −9.05 eV, and the next band begins 4.20 eV above that.", "The rest of the states lies in shells that aren't named, such as most elements' outer s, or in no orbital, as between the atoms. At the conduction-band bottom it is so large that the named shells are a poor description. Most metals' empty p shells aren't projected on, so their neighbours' counts and shares take in part of that weight."]}, "run_times": {"this_property": ["Our DFT code, r²SCAN single point with density of states (72 atoms, 3×3×3 k-mesh, 6×6×6 k-mesh for the density of states): 4.2 min on 16 vCPUs (Intel Xeon)."]}}